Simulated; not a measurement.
{"material": "Ag(001) on TaN(10−11) (ε-TaN structure)", "family": "metal films on conducting carbides and nitrides", "design": {"metal": "Ag(001)", "substrate": "epsilon-TaN(10-11)"}, "interface": "Ag(001) on TaN(10−11) (ε-TaN structure)", "metal_structure": "fcc", "model": "A clean film on a clean face, at 0 K. It is strained to a common cell with at least six of its atoms to a layer, and never to a smaller one or a multiple of that, even where the two lattices match, so it usually meets the face at many different sites. The work of adhesion is the work to part them, or twice the metal's surface energy if that is less. The contact angle follows from it by the Young–Dupré equation.", "method": "r²SCAN+rVV10 with PAW at 450 eV, in the DFT code. The learned potential PET-MAD searched for the face's reconstruction and the film's placing, and DFT relaxed the lowest that it found, with the ceramic's lower half held and the film's outer layers rigid. There is no dipole correction. Each material's crystal and surface energy, and an insulator's band edges, were calculated once beforehand, and aren't among this design's timed runs.", "check_against_measurements": {"summary": "The work of adhesion was compared with published wetting, mostly read at second hand (Samsonov 1980, Xiao 1996, Nicholas 1998, Frage 2002, and others). Nearly all is of liquid drops, whose works were divided by 0.78, the median ratio of the liquids' measured tensions to the calculated surface energies. Only six pairs on these crystals were scored, too few for a verdict. Changes between Ag, Cu, Co and Ni on TiN were 0.89 J/m² off, against 1.68 for predicting none. The one change of substrate was 2.7 J/m² off, against a single doubtful angle for Co on ZrN, so the least change is supported only for a change of metal. On TiN and TiC, Ag, Cu, Co and Sn came out 0.5 to 1.2 J/m² too high. Pairs that reacted in the laboratory or were disputed were left out, though some are allowed here, such as Co on TiC. The angle was not scored, and the height is unchecked. Those six are all on the rock salt structure. Two that were found later, Cu on Mo₂C and Ag on Ti₂SnC, were missed by 0.1 and 0.2 J/m². The second was calculated to wet fully, so its value is just twice silver's surface energy. The other structures are unchecked, as are films of Sb, Bi and compounds.", "properties": {"work of adhesion": {"bar": "missed, with an error in a change of 1.30 J/m² where at most 0.45 was allowed, on 4 independent changes where 8 were needed", "least_change_taken_as_resolved": "1.5 J/m²"}}}, "work_of_adhesion_J_per_m2": 1.99, "work_to_part_J_per_m2": 1.99, "work_to_part_before_sides_relax_J_per_m2": 2.3, "work_to_part_by_PET_MAD_J_per_m2": 1.41, "given_back_as_sides_relax_J_per_m2": {"film": 0.19, "ceramic": 0.11}, "contact_angle_degrees": 57, "metal_surface_energy_J_per_m2": 1.29, "ceramic_surface_energy_mean_of_both_faces_J_per_m2": 2.94, "first_layer_above_highest_ceramic_atom_angstrom": 1.8, "first_layer_to_nearest_ceramic_atom": {"Ag–N": {"least_angstrom": 2.18, "mean_angstrom": 2.77, "film_atoms": 10, "film_atoms_near_the_least": 3, "near_means_within_angstrom": 0.35}, "Ag–Ta": {"least_angstrom": 2.71, "mean_angstrom": 2.97, "film_atoms": 10, "film_atoms_near_the_least": 7, "near_means_within_angstrom": 0.35}}, "in_the_top_angstrom_of_a_cell_of_the_bare_face": "2 N and 2 Ta", "area_angstrom2": 83.3, "film_principal_strains": [0.0442, -0.0395], "angle_as_laid_between_film_shortest_in_plane_bond_and_face_shortest_repeat_degrees": 22.4, "k_mesh": [4, 2, 1], "crystals": ["TaN is indexed in P-62m, with a = 5.189 Å, c = 2.904 Å, as DFT relaxed it. It started from the Crystallography Open Database's entry 2106407, which PET-MAD relaxed first."], "structure_relaxed_by_PET_MAD": {"cell_angstrom": [[-3.682, -4.669, 0.0], [10.474, -9.338, 0.0], [0.0, 0.0, 28.178]], "elements": ["N", "N", "N", "Ta", "Ta", "Ta", "Ta", "Ta", "Ta", "N", "N", "N", "Ta", "Ta", "Ta", "N", "N", "N", "N", "N", "N", "Ta", "Ta", "Ta", "Ta", "Ta", "Ta", "N", "N", "N", "Ta", "Ta", "Ta", "N", "N", "N", "N", "N", "N", "Ta", "Ta", "Ta", "Ta", "Ta", "Ta", "N", "N", "N", "Ta", "Ta", "Ta", "N", "N", "N", "N", "N", "N", "Ta", "Ta", "Ta", "Ta", "Ta", "Ta", "N", "N", "N", "Ta", "Ta", "Ta", "N", "N", "N", "Ag", "Ag", "Ag", "Ag", "Ag", "Ag", "Ag", "Ag", "Ag", "Ag", "Ag", "Ag", "Ag", "Ag", "Ag", "Ag", "Ag", "Ag", "Ag", "Ag", "Ag", "Ag", "Ag", "Ag", "Ag", "Ag", "Ag", "Ag", "Ag", "Ag", "Ag", "Ag", "Ag", "Ag", "Ag", "Ag", "Ag", "Ag", "Ag", "Ag"], "positions_angstrom": [[2.119, -2.95, 5.5], [6.647, -12.288, 5.5], [4.383, -7.619, 5.5], [2.498, -7.481, 6.058], [0.234, -2.812, 6.058], [4.762, -12.15, 6.058], [-0.659, -6.09, 6.386], [7.552, -10.759, 6.386], [5.288, -6.09, 6.386], [4.543, -4.224, 6.328], [-1.403, -4.224, 6.328], [6.807, -8.893, 6.328], [2.479, -4.6, 6.712], [-3.467, -4.6, 6.712], [4.743, -9.269, 6.712], [1.165, -6.317, 7.314], [-1.099, -1.648, 7.314], [3.429, -10.986, 7.314], [3.079, -8.29, 7.854], [0.815, -3.621, 7.854], [9.025, -8.29, 7.854], [0.981, -8.174, 8.384], [-1.283, -3.505, 8.384], [6.928, -8.174, 8.384], [1.694, -2.048, 8.793], [6.222, -11.386, 8.793], [3.958, -6.717, 8.793], [-2.885, -4.896, 8.791], [5.325, -9.565, 8.791], [3.061, -4.896, 8.791], [0.986, -5.292, 9.193], [9.197, -9.962, 9.193], [3.25, -9.962, 9.193], [-0.213, -7.003, 9.752], [7.998, -11.672, 9.752], [5.734, -7.003, 9.752], [1.653, -8.971, 10.288], [-0.608, -4.293, 10.292], [7.606, -8.967, 10.295], [3.249, -4.189, 10.852], [-2.695, -4.186, 10.857], [5.514, -8.861, 10.854], [2.513, -7.419, 11.264], [0.268, -2.753, 11.278], [4.801, -12.089, 11.265], [1.655, -5.586, 11.248], [-0.599, -0.927, 11.266], [3.923, -10.27, 11.256], [-0.437, -5.965, 11.645], [7.785, -10.641, 11.657], [5.503, -5.984, 11.637], [2.054, -2.994, 12.207], [6.578, -12.337, 12.21], [4.297, -7.687, 12.187], [-2.009, -4.933, 12.771], [6.204, -9.597, 12.763], [3.918, -4.962, 12.765], [1.768, -4.895, 13.294], [10.003, -9.579, 13.322], [4.035, -9.586, 13.309], [1.127, -8.035, 13.708], [-1.075, -3.382, 13.772], [7.142, -8.033, 13.742], [0.22, -6.262, 13.684], [8.436, -10.966, 13.695], [6.155, -6.308, 13.629], [1.829, -1.968, 14.073], [6.332, -11.294, 14.049], [4.048, -6.679, 14.036], [2.91, -8.289, 14.477], [0.743, -3.591, 14.57], [8.957, -8.286, 14.56], [5.806, -8.726, 16.115], [4.596, -6.184, 16.65], [2.485, -4.488, 16.163], [0.115, -2.459, 16.526], [8.279, -10.145, 16.309], [4.104, -10.944, 16.239], [2.6, -8.476, 16.622], [0.323, -6.674, 16.443], [-1.804, -4.818, 16.322], [6.545, -12.447, 16.593], [6.347, -10.369, 18.463], [4.507, -8.286, 18.617], [2.351, -6.392, 18.515], [0.257, -4.584, 18.48], [-1.881, -2.758, 18.515], [8.149, -8.089, 18.47], [6.393, -5.93, 18.645], [4.195, -4.083, 18.537], [2.096, -2.256, 18.517], [-0.066, -0.454, 18.535], [6.394, -8.102, 20.64], [4.3, -6.234, 20.64], [2.205, -4.366, 20.64], [0.11, -2.499, 20.64], [8.489, -9.969, 20.64], [4.553, -10.436, 20.64], [2.458, -8.568, 20.64], [0.363, -6.701, 20.64], [-1.732, -4.833, 20.64], [6.648, -12.304, 20.64], [6.521, -10.203, 22.678], [4.426, -8.335, 22.678], [2.332, -6.467, 22.678], [0.237, -4.6, 22.678], [-1.858, -2.732, 22.678], [8.362, -7.868, 22.678], [6.268, -6.0, 22.678], [4.173, -4.133, 22.678], [2.078, -2.265, 22.678], [-0.017, -0.398, 22.678]]}, "structure_relaxed_by_DFT": {"cell_angstrom": [[-3.682, -4.669, 0.0], [10.474, -9.338, 0.0], [0.0, 0.0, 28.178]], "elements": ["N", "N", "N", "Ta", "Ta", "Ta", "Ta", "Ta", "Ta", "N", "N", "N", "Ta", "Ta", "Ta", "N", "N", "N", "N", "N", "N", "Ta", "Ta", "Ta", "Ta", "Ta", "Ta", "N", "N", "N", "Ta", "Ta", "Ta", "N", "N", "N", "N", "N", "N", "Ta", "Ta", "Ta", "Ta", "Ta", "Ta", "N", "N", "N", "Ta", "Ta", "Ta", "N", "N", "N", "N", "N", "N", "Ta", "Ta", "Ta", "Ta", "Ta", "Ta", "N", "N", "N", "Ta", "Ta", "Ta", "N", "N", "N", "Ag", "Ag", "Ag", "Ag", "Ag", "Ag", "Ag", "Ag", "Ag", "Ag", "Ag", "Ag", "Ag", "Ag", "Ag", "Ag", "Ag", "Ag", "Ag", "Ag", "Ag", "Ag", "Ag", "Ag", "Ag", "Ag", "Ag", "Ag", "Ag", "Ag", "Ag", "Ag", "Ag", "Ag", "Ag", "Ag", "Ag", "Ag", "Ag", "Ag"], "positions_angstrom": [[2.119, -2.95, 5.5], [6.647, -12.288, 5.5], [4.383, -7.619, 5.5], [2.498, -7.481, 6.058], [0.234, -2.812, 6.058], [4.762, -12.15, 6.058], [-0.659, -6.09, 6.386], [7.552, -10.759, 6.386], [5.288, -6.09, 6.386], [4.543, -4.224, 6.328], [-1.403, -4.224, 6.328], [6.807, -8.893, 6.328], [2.479, -4.6, 6.712], [-3.467, -4.6, 6.712], [4.743, -9.269, 6.712], [1.165, -6.317, 7.314], [-1.099, -1.648, 7.314], [3.429, -10.986, 7.314], [3.079, -8.29, 7.854], [0.815, -3.621, 7.854], [9.025, -8.29, 7.854], [0.981, -8.174, 8.384], [-1.283, -3.505, 8.384], [6.928, -8.174, 8.384], [1.694, -2.048, 8.793], [6.222, -11.386, 8.793], [3.958, -6.717, 8.793], [-2.885, -4.896, 8.791], [5.325, -9.565, 8.791], [3.061, -4.896, 8.791], [0.986, -5.292, 9.193], [9.197, -9.962, 9.193], [3.25, -9.962, 9.193], [-0.213, -7.003, 9.752], [7.998, -11.672, 9.752], [5.734, -7.003, 9.752], [1.654, -8.975, 10.276], [-0.61, -4.302, 10.281], [7.604, -8.974, 10.282], [3.249, -4.194, 10.835], [-2.696, -4.193, 10.848], [5.515, -8.867, 10.84], [2.528, -7.414, 11.23], [0.276, -2.745, 11.244], [4.811, -12.084, 11.238], [1.644, -5.585, 11.222], [-0.612, -0.916, 11.246], [3.912, -10.261, 11.232], [-0.444, -5.973, 11.637], [7.777, -10.647, 11.648], [5.5, -5.986, 11.629], [2.057, -3.018, 12.181], [6.584, -12.358, 12.192], [4.304, -7.702, 12.174], [-2.011, -4.96, 12.746], [6.202, -9.625, 12.722], [3.924, -4.977, 12.721], [1.778, -4.896, 13.277], [10.008, -9.576, 13.311], [4.039, -9.587, 13.291], [1.13, -8.057, 13.676], [-1.085, -3.392, 13.713], [7.131, -8.05, 13.686], [0.231, -6.273, 13.624], [8.436, -10.965, 13.643], [6.154, -6.299, 13.601], [1.836, -2.003, 14.065], [6.318, -11.315, 14.042], [4.055, -6.689, 14.035], [2.925, -8.299, 14.436], [0.737, -3.628, 14.51], [8.94, -8.304, 14.52], [5.647, -8.886, 15.939], [4.594, -6.318, 16.663], [2.682, -4.453, 16.026], [0.059, -2.434, 16.425], [8.241, -10.052, 16.261], [3.948, -11.075, 16.173], [2.491, -8.568, 16.56], [0.366, -6.581, 16.342], [-1.844, -4.795, 16.241], [6.56, -12.388, 16.59], [6.414, -10.293, 18.41], [4.454, -8.345, 18.526], [2.33, -6.401, 18.416], [0.256, -4.564, 18.384], [-1.867, -2.747, 18.45], [8.234, -8.017, 18.464], [6.358, -5.965, 18.602], [4.168, -4.092, 18.467], [2.098, -2.253, 18.376], [-0.061, -0.462, 18.462], [6.388, -8.116, 20.514], [4.293, -6.248, 20.514], [2.198, -4.38, 20.514], [0.103, -2.513, 20.514], [8.482, -9.983, 20.514], [4.546, -10.45, 20.514], [2.451, -8.582, 20.514], [0.356, -6.715, 20.514], [-1.738, -4.847, 20.514], [6.641, -12.318, 20.514], [6.514, -10.217, 22.552], [4.42, -8.349, 22.552], [2.325, -6.481, 22.552], [0.23, -4.614, 22.552], [-1.865, -2.746, 22.552], [8.356, -7.882, 22.552], [6.261, -6.014, 22.552], [4.166, -4.147, 22.552], [2.071, -2.279, 22.552], [-0.024, -0.412, 22.552]]}, "run_times": ["search of a film's placings with PET-MAD (112 atoms): 85 s on 16 vCPUs (AMD EPYC).", "r²SCAN+rVV10 relaxation of a slab, 5 runs (40 to 112 atoms): 33 to 775 s each on 16 vCPUs (AMD EPYC, Intel Xeon)."]}